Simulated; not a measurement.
{"formula": "AgInS2", "space_group": "R-3m", "property": "point defect", "of": {"defect": "interstitial S"}, "method": {"name": "HSE06 supercell at one k-point, with the atoms held where r²SCAN left them after a search in PBEsol, and corrected for its size", "program": "VASP 6.6.1, with our DFT code for the band gap and the permittivities, and pydefect 0.10.1 for the correction", "known_error": "This sort of defect wasn't checked systematically, but donors' levels deeper than 0.1 eV were 0.3 eV from measured ones on average, and anion vacancies' 0.5 eV."}, "notes": ["VASP then ran HSE06 on one of the defect's structures and on the perfect cell, with the atoms held. Those are the states that were stable in r²SCAN or might become so, and the hybrid hasn't tested any other charge. The valence-band top is the perfect cell's highest level, moved by r²SCAN's step from its k-point to the true top, and the gap of 0.9 eV is HSE06's by our DFT code.", "Only its likeliest places were calculated, so a lower one may have been missed. Only the nearest neighbours are listed, so longer bonds may be left out.", "The remaining notes are on the crystal's structure and ground state.", "The measured crystal that matches it was made under high pressure, and may be only metastable at normal pressure.", "A real form can lie above another if it is made at high pressure or temperature. DFT can also misrank two forms, as r²SCAN puts rutile above anatase, and hcp Co above bcc.", "r²SCAN puts Cu's and Ag's filled d levels too high, so such a compound's gap is typically 0.6 to 1.1 eV too narrow, and can close."], "structure": {"cell": {"a": 3.787, "c": 19.266}, "sites": [["Ag", "3a", 0, 0, 0], ["In", "3b", 0, 0, 0.5], ["S", "6c", 0, 0, 0.2442]], "relaxed_in": "r²SCAN", "starting_structure": "a calculated one from the Materials Project"}, "values": {"host_band_gap_eV": 0.91, "stable_charges": [0], "further_charges_may_be_stable": true, "transition_levels": []}, "ground_state": {"method": "r²SCAN", "program": "our DFT code", "energy_above_hull_meV_per_atom": 44, "magnetic_order": "none"}, "notes_on_the_results": {"notes": ["Charges from 0 to −2 were calculated, in a supercell of 48 atoms whose images lie 10.2 Å apart. There, at one mean-value k-point, away from Γ, VASP relaxed ten defect structures with PBEsol, and then, with r²SCAN, the best at each charge that the defect held. A relaxation stops, often at its first step in the second functional, once it is predicted to gain under 4 meV more in the first or 8 meV in the second, and that gain is counted. One that runs out of steps may have up to 50 meV left. The size correction (after Kumagai and Oba) uses a static permittivity of 17 to 28 by axis. Across a direct gap of only 0.43 eV that permittivity may be too large, and so the correction too small.", "The defect is neutral at every Fermi level, with no level found in the gap. No positive state was found to be stable in the gap. No negative state was found to be stable in the gap.", "Counting from the valence-band top, the study from r²SCAN's energies, in the same gap, has no level in the gap.", "At a charge of 0, it has 1 S at 2.00 Å, and one S atom has moved 0.9 Å away from it.", "No run was made at a positive charge, since the search stops where PBEsol shows no level of the defect's own for more holes, so such a state isn't ruled out.", "The remaining notes are on the crystal's structure and ground state.", "The crystal lies 44 meV per atom above another structure of this formula, a measured one (COD 1509402) in space group I-42d."]}, "run_times": {"this_property": ["Our DFT code, r²SCAN single point (4 atoms, 108 k-points): 2 s on 4 vCPUs (AMD EPYC).", "Our DFT code, HSE06 single point with band energies (4 atoms, 196 k-points, bands at 2 k-points): 20 s on 16 vCPUs (AMD EPYC).", "Our DFT code, HSE06 single point (4 atoms, 196 k-points): 10 s on 16 vCPUs (AMD EPYC).", "Our DFT code, r²SCAN single point with band energies (4 atoms, 256 k-points, bands at 4 k-points): 3 s on 4 vCPUs (AMD EPYC).", "Our DFT code, r²SCAN DFPT Γ-point phonons, permittivity and Born charges with their ground state (4 atoms, 500 k-points, 2,916-point k-mesh for the density and further k-points of its own for the field's response): 32 s on 16 vCPUs (AMD EPYC).", "pydefect, finite-size charge corrections, 7 runs: 2 to 3 s each on 4 vCPUs, summing to 17 s.", "Its runs, timed or not, include those on the perfect crystal, and the semilocal search for the defect's structures."]}}